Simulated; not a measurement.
{"formula": "LiAgSO4", "space_group": "I-4", "property": "band gap under pressure", "method": {"name": "r²SCAN, from cells of slightly less and more volume with the shape and atoms relaxed, at 0 K", "program": "dft", "known_error": "In our tests of r²SCAN on nine mostly stiff crystals without moments, the gap's dE/d ln V was on average 1.0 eV from the measured one and its dE/dP 7 meV per GPa, though a soft crystal's error per GPa can be many times that."}, "notes": ["The remaining notes are on the crystal's structure and ground state.", "r²SCAN puts Cu's and Ag's filled d levels too high, so such a compound's gap is typically 0.8 to 1.5 eV too narrow, and can close."], "caution": "Some of these results are doubtful; see the notes after them.", "structure": {"cell": {"a": 5.1, "c": 7.489}, "sites": [["Li", "2a", 0, 0, 0], ["Ag", "2b", 0, 0, 0.5], ["S", "2c", 0, 0.5, 0.25], ["O", "8g", 0.1286, 0.2982, 0.1373]], "relaxed_in": "r²SCAN", "starting_structure": "a calculated one from the Alexandria database"}, "values": {"gap_slope_with_pressure_meV_per_GPa": 5.8, "gap_slope_with_log_volume_eV": -0.29, "least_direct_gap_slope_with_log_volume_eV": -0.59, "hydrostatic_bulk_modulus_GPa": 49.5}, "ground_state": {"method": "r²SCAN", "program": "dft", "energy_above_hull_meV_per_atom": 20, "band_gap_eV": 3.28, "magnetic_order": "none"}, "notes_on_the_results": {"notes": ["With 2% less and more volume (steps of 0.02 in ln V), and the shape and atoms relaxed, the pressure changes by +1.04 and −0.93 GPa, which is a bulk modulus of 49.5 GPa. Each 1% of volume changes a by 0.32% and c by 0.35%.", "The r²SCAN gap changes by +6 meV when squeezed and by −5 meV when stretched, so dE/d ln V is −0.29 eV and dE/dP is 5.8 meV per GPa.", "The least direct gap changes by +13 meV when squeezed and by −11 meV when stretched, so its dE/d ln V is −0.59 eV and its dE/dP is 11.9 meV per GPa.", "A slope of under 1 eV in the volume is within the method's error, so even its sign is unsure."]}, "run_times": {"this_property": ["r²SCAN relaxation in a fixed cell, 5 runs (7 atoms, 400 k-points): from 3 s (1 step) to 9 s (5 steps) on 16 vCPUs (AMD EPYC), summing to 23 s.", "r²SCAN single point with band energies, 3 runs (7 atoms, 5×5×5 k-mesh, bands at 41 k-points): 5 s each on 4 vCPUs (AMD EPYC), summing to 15 s.", "Together these used 7.1 vCPU-minutes."]}}